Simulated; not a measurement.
{"formula": "Na4GeSe4·14H2O", "space_group": "C2", "property": "effective masses", "method": {"name": "r²SCAN+rVV10 without spin–orbit coupling or phonons, as the bare bands' conductivity masses, averaged over each edge's carriers at 300 K", "program": "The DFT code and BoltzTraP2 26.3.1", "known_error": "We have no test on bands as narrow as its holes', whose masses depend strongly on the functional, and whose real carriers often hop as small polarons, while in our tests the electrons' masses of 12 semiconductors were 8% off HSE06's."}, "notes": ["The layers lie in the ab plane.", "A carrier's mass is the harmonic mean over directions.", "The distance to the next band is the least at one k-point, among the states within 0.1 eV of the edge.", "A density-of-states mass gives the effective density of states at 300 K, and can lie under the conductivity mass where a band isn't parabolic.", "Values are capped at 50 mₑ. A heavier mass is only rough, and the interpolation's noise can make it far too light.", "Coordinates of k are in the reciprocal axes of the conventional cell.", "The remaining notes are on the crystal's structure and ground state.", "The gap in r²SCAN+rVV10 is typically 20 to 30% too narrow, by our tests."], "caution": "Some of these results are doubtful; see the notes after them.", "values": {"electron_mass_mₑ": 0.66, "electron_masses_by_direction_mₑ": {"at 7° from a": 0.52, "along b": 0.7, "at 7° from the normal to the ab plane": 0.83}, "electron_mass_within_layers_mₑ": 0.6, "electron_density_of_states_mass_mₑ": 0.63, "effective_density_of_conduction_states_at_300_K_per_cm3": 1.2e+19, "conduction_bottom_at": "Γ", "distance_to_the_next_conduction_band_eV": 1.13, "hole_mass_mₑ": 27, "hole_masses_by_direction_mₑ": {"at 21° from the normal to the ab plane": 17, "at 5° from [10−1]": 31, "along b": "over 50"}, "hole_mass_within_layers_mₑ": 36, "hole_density_of_states_mass_mₑ": 17, "effective_density_of_valence_states_at_300_K_per_cm3": 1.8e+21, "valence_top_at": "near k = (0.61, 0, −0.56)", "distance_to_the_next_valence_band_eV": 0.01}, "structure": {"cell": {"a": 12.746, "b": 10.876, "c": 8.043, "beta": 107.72}, "sites": [["Na", "4c", 0.1445, 0, 0.5898], ["Na", "4c", 0.1659, 0.2955, 0.3211], ["Ge", "2a", 0, 0.7152, 0], ["O", "4c", 0.0072, 0.0229, 0.3069], ["O", "4c", 0.0298, 0.2836, 0.8159], ["O", "4c", 0.141, 0.7858, 0.5533], ["O", "4c", 0.1416, 0.2147, 0.5785], ["O", "4c", 0.1709, 0.151, 0.0929], ["O", "4c", 0.1869, 0.4916, 0.4779], ["O", "4c", 0.2229, 0.437, 0.1416], ["H", "4c", 0.0386, 0.9674, 0.2379], ["H", "4c", 0.0104, 0.1042, 0.2604], ["H", "4c", 0.0404, 0.3729, 0.8294], ["H", "4c", 0.0823, 0.247, 0.9199], ["H", "4c", 0.091, 0.2439, 0.6399], ["H", "4c", 0.1034, 0.7298, 0.6119], ["H", "4c", 0.1139, 0.7662, 0.4297], ["H", "4c", 0.1213, 0.5334, 0.4025], ["H", "4c", 0.1514, 0.0636, 0.0845], ["H", "4c", 0.1693, 0.4898, 0.0599], ["H", "4c", 0.1804, 0.4984, 0.5941], ["H", "4c", 0.213, 0.241, 0.6592], ["H", "4c", 0.248, 0.1506, 0.095], ["H", "4c", 0.2345, 0.9022, 0.9306], ["Se", "4c", 0.0484, 0.5893, 0.7946], ["Se", "4c", 0.1504, 0.8408, 0.1378]], "relaxed_in": "r²SCAN+rVV10", "starting_structure": "a measured one from the Crystallography Open Database"}, "ground_state": {"method": "r²SCAN+rVV10", "program": "dft", "energy_above_hull_meV_per_atom": 0, "magnetic_order": "none"}, "notes_on_the_results": {"notes": ["Holes, whose edge lies at a point near k = (0.61, 0, −0.56): 16.7 mₑ at 21° from the normal to the ab plane, 30.9 at 5° from [10−1] and 52 along b, with a harmonic mean of 26.9. Within the layers the mass runs from 27.8 mₑ along a to 52 along b, with a harmonic mean of 36.2, or 35.7 with the heavier counted as 50. Their density-of-states mass, with all bands and valleys, is 17.5 mₑ. At the edge's own wavevector, the next band lies 0.08 eV lower. Among the states within 0.1 eV of the edge, that vertical distance falls to about 0.01 eV.", "HSE06 puts the valence top at zone-boundary point k = (1, 0, −0.5), so the holes' masses may differ from these.", "The remaining notes are on the crystal's structure and ground state.", "Its volume ends 5% smaller than in the measured structure from which it began. The calculation leaves out thermal and zero-point expansion."]}, "run_times": {"this_property": ["r²SCAN+rVV10 single point with band energies, 6 runs (51 atoms, 18 k-points): from 11 s (bands at 1 k-point) to 1.8 min (bands at 223 k-points) on 16 vCPUs (AMD EPYC), summing to 6.7 min.", "BoltzTraP2, band interpolation and Boltzmann transport (51 atoms, 7 bands, 364 irreducible k-points): 4 s on 4 vCPUs (AMD EPYC).", "Together these used 1.8 vCPU-hours."]}}